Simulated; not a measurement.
{"formula": "LaIr2Al3", "space_group": "C2/m", "property": "relaxed structure and formation energy", "method": {"name": "r²SCAN", "program": "our DFT code", "known_error": "On alloys and other crystals with few anions or none in our tests, it missed measured formation enthalpies by 0.05 eV per atom and volumes by 1.5% on average. Its competing phases and elements may have used any of our builds. Put on one zero, their energies agreed within 0.13 meV per atom in nine of ten, but about one magnetic run in fifty ended in another state."}, "notes": ["A learned potential took the relaxation's first steps, and DFT finished it. No distortion of lower symmetry was looked for, except any that an order of spins or orbitals brings, so the crystal may be unstable against one.", "The values with spin–orbit coupling rest on a further run, with no atom moved. All the others leave it out. In our tests on six compounds, our DFT code and VASP differed by 0.01 eV per atom on average in the coupling's effect on the formation energy.", "The hull is built from a list of measured and predicted phases of these elements, in the same method. Most of those were relaxed by a learned potential and then loosely by DFT, which in a few left the potential's cell as it was.", "In our tests the cohesive energies of 22 transition metals missed by 0.4 eV per atom on average, and a compound carries its elements' errors in proportion.", "The states at the Fermi level are averaged over about 0.1 eV.", "A label such as La1 counts that element's sites, in the structure's order.", "The formation energy is relative to double hcp La, fcc Ir and fcc Al."], "values": {"formation_energy_eV_per_atom": -0.893, "energy_above_hull_meV_per_atom": 46, "cohesive_energy_eV_per_atom": 5.72, "band_gap_eV": 0.0, "states_at_fermi_level_per_eV_per_atom": 0.47, "unenhanced_sommerfeld_coefficient_mJ_per_K2_per_mol_of_atoms": 1.1, "density_g_per_cm3": 9.06, "volume_Å3_per_atom": 18.46, "magnetic_order": "none", "formation_energy_with_spin_orbit_eV_per_atom": -0.881, "band_gap_with_spin_orbit_eV": 0.0, "states_at_fermi_level_with_spin_orbit_per_eV_per_atom": 0.47, "dimensions_of_bonding": 3, "is_polar": false, "nearest_neighbours_Å": {"Ir–Al": 2.42, "La–Ir": 3.05}, "neighbours": {"La1": "6 Ir (2 at 3.05 and 4 at 3.22 Å) and 10 Al (4 at 3.30, 2 at 3.34 and 4 at 3.67 Å)", "La2": "6 Ir (2 at 3.22, 2 at 3.26 and 2 at 3.27 Å) and 11 Al at 3.27 to 3.68 Å", "Ir1": "6 Al at 2.54 to 2.64 Å and 3 La (1 at 3.05 and 2 at 3.27 Å)", "Ir2": "7 Al at 2.42 to 2.61 Å, 1 Ir at 3.01 Å and 2 La at 3.26 Å", "Ir3": "5 Al at 2.53 to 2.74 Å, 1 Ir at 3.01 Å and 4 La at 3.22 Å", "Al1": "4 Ir (2 at 2.42 and 2 at 2.66 Å), 4 Al at 2.85 Å and 4 La at 3.59 Å", "Al2 and Al3": "4 Ir at 2.47 to 2.63 Å, 5 Al at 2.67 to 2.97 Å and 3 La at 3.29 to 3.68 Å [more Ir from 3.59 Å]", "Al4": "4 Ir (2 at 2.60, 1 at 2.64 and 1 at 2.74 Å), 3 Al (1 at 2.76 and 2 at 3.10 Å) and 5 La (2 at 3.27, 1 at 3.56 and 2 at 3.67 Å)", "Al5": "4 Ir (1 at 2.43, 2 at 2.54 and 1 at 2.62 Å), 5 Al (1 at 2.76, 2 at 2.90 and 2 at 2.97 Å) and 3 La (2 at 3.30 and 1 at 3.33 Å)"}, "lowest_mixture_of_other_formulas": [{"formula": "LaIr2Al2", "space_group": "P4/nmm", "share_of_atoms": 0.556, "formation_energy_eV_per_atom": -0.966, "structure_is_from": "OQMD"}, {"formula": "La2Ir3Al9", "space_group": "Cmcm", "share_of_atoms": 0.389, "formation_energy_eV_per_atom": -0.887, "structure_is_from": "the Materials Project"}, {"formula": "IrAl", "space_group": "Pm-3m", "share_of_atoms": 0.056, "formation_energy_eV_per_atom": -1.037, "structure_is_from": "the Materials Project"}], "energy_above_that_mixture_meV_per_atom": 46}, "structure": {"cell": {"a": 16.507, "b": 4.149, "c": 10.091, "beta": 105.91}, "sites": [["La", "2a", 0, 0, 0], ["La", "4i", 0.1615, 0, 0.713], ["Ir", "4i", 0.1902, 0, 0.1292], ["Ir", "4i", 0.3633, 0, 0.5446], ["Ir", "4i", 0.474, 0, 0.2284], ["Al", "2d", 0, 0.5, 0.5], ["Al", "4i", 0.0491, 0, 0.3441], ["Al", "4i", 0.2166, 0, 0.398], ["Al", "4i", 0.3226, 0, 0.0302], ["Al", "4i", 0.3707, 0, 0.7885]], "relaxed_in": "r²SCAN", "before_relaxation": {"source": "a calculated one from the Alexandria database", "space_group": "C2/m", "cell": {"a": 16.603, "b": 4.171, "c": 10.105, "beta": 106.28}, "sites": [["La", "2a", 0, 0, 0], ["La", "4i", 0.1616, 0, 0.7114], ["Ir", "4i", 0.1917, 0, 0.1266], ["Ir", "4i", 0.363, 0, 0.5465], ["Ir", "4i", 0.4739, 0, 0.2247], ["Al", "2d", 0, 0.5, 0.5], ["Al", "4i", 0.0474, 0, 0.3486], ["Al", "4i", 0.2163, 0, 0.3965], ["Al", "4i", 0.325, 0, 0.0332], ["Al", "4i", 0.3703, 0, 0.7914]]}}, "notes_on_the_results": {"notes": ["Another structure of this formula, one from Alexandria in space group Cmcm, lies 35 meV per atom below the crystal. That structure has a formation energy of −0.928 eV per atom and 18.5 Å³ per atom, and is listed with 12 atoms in its primitive cell. On its own mesh of k-points, that structure's gap is zero in r²SCAN.", "No lower state came from starting with parallel or opposed spins."]}, "run_times": {"relaxation_and_ground_state": ["The learned potential PET-MAD, first guess at the structure, which DFT may not use (18 atoms): 11 s on 4 vCPUs (Intel Xeon).", "Our DFT code, r²SCAN single point (18 atoms, 36 k-points, spin-polarised): 41 s on 4 vCPUs (Intel Xeon).", "Our DFT code, r²SCAN single point, 11 runs (18 atoms): from 6 s (120 k-points, light settings) to 19 s (120 k-points, spin-polarised, light settings) on 16 vCPUs (AMD EPYC), summing to 2.0 min.", "Our DFT code, r²SCAN relaxation, 2 runs (18 atoms): 25 s (120 k-points, 8 steps) and 26 s (288 k-points, 5 steps) on 16 vCPUs (AMD EPYC).", "Our DFT code, r²SCAN single point with band energies (18 atoms, 144 k-points, bands at 229 k-points): 32 s on 16 vCPUs (Intel Xeon).", "Our DFT code, r²SCAN single point with density of states (18 atoms, 60 k-points, 480-point k-mesh for the density of states): 13 s on 16 vCPUs (AMD EPYC).", "Our DFT code, r²SCAN+SOC single point with density of states (18 atoms, 60 k-points, 480-point k-mesh for the density of states): 62 s on 16 vCPUs (AMD EPYC).", "Together these used 78 vCPU-minutes."]}}